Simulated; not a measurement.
{"formula": "Ti3Al", "space_group": "Pm-3m", "property": "electric field gradients and quadrupole couplings", "method": {"name": "r²SCAN", "program": "dft", "known_error": "In our tests on 74 crystals, none a known magnet or with a U, 83 quadrupole couplings lay typically 10% from the measured ones, but small ones can be far off, and in four salts with nearly degenerate d orbitals Fe's Mössbauer splittings were mostly 1.6 to 3 times too large."}, "notes": ["The gradients are for atoms at rest. Vzz is the tensor's principal value of largest size. A coupling is the size of eQVzz/h, for the isotope's tabulated quadrupole moment Q (Stone, IAEA, INDC(NDS)-0833, 2021).", "The gradients are those of the magnetic state, whose order, uneven filling of the orbitals or slight distortion can give a site a gradient or an asymmetry that the structure's symmetry forbids. Where it makes a site's atoms differ, the largest is given. An NQR line leaves out the hyperfine field of that order, which would split it."], "caution": "Some of these results are doubtful; see the notes after them.", "structure": {"cell": {"a": 4.048}, "sites": [["Ti", "3c", 0, 0.5, 0.5], ["Al", "1a", 0, 0, 0]], "relaxed_in": "r²SCAN", "starting_structure": "a calculated one from the Alexandria database"}, "values": {"sites": {"Ti": {"Vzz_1e21_V_per_m2": -2.14, "asymmetry": 0.0, "Vzz_axis": "along ⟨100⟩", "isotope": "49Ti", "quadrupole_coupling_size_MHz": 12.8, "highest_NQR_line_MHz": 2.74}, "Al": {"Vzz_1e21_V_per_m2": -0.13, "asymmetry": 0.0, "isotope": "27Al", "quadrupole_coupling_size_MHz": 0.455, "highest_NQR_line_MHz": 0.136}}}, "ground_state": {"method": "r²SCAN", "program": "dft", "energy_above_hull_meV_per_atom": 28, "magnetic_order": "antiferromagnetic"}, "notes_on_the_results": {"notes": ["Among the atoms of Ti, Vzz lies along 3 different directions.", "At Al, a coarser mesh of k-points may change the gradient by up to a quarter, or by 0.04 × 10²¹ V/m² where it is small.", "The remaining notes are on the crystal's structure and ground state.", "The crystal lies 28 meV per atom above another structure of this formula, one from the Materials Project in space group P6_3/mmc.", "DFT often gives a metal weak moments that the real one lacks, so this one's may not be real.", "In its magnetic order, a distortion strains the crystal by up to 0.4%, which is averaged out in the structure that is given."]}, "run_times": {"this_property": ["r²SCAN single point with electric field gradients, 2 runs (8 atoms, spin-polarised): 18 s (1,440 k-points) and 23 s (2,744 k-points) on 16 vCPUs (AMD EPYC)."]}}